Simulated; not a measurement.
{"formula": "MnFe4Si3", "space_group": "Amm2", "property": "surface energy and work function", "of": {"face": "(0 1 0)", "termination": "2 Si, with 2 Fe at 0.32 Å beneath it as cut"}, "method": {"name": "r²SCAN on a slab", "program": "dft", "known_error": "In our r²SCAN tests on four faces of Fe and Ni, work functions were 0.25 to 1.0 eV too low, and Fe's mean surface energy matched measurement; other magnets' are untested."}, "notes": ["The slab was started in the crystal's magnetic order, and no other was tried at the face.", "The surface stress is rough: in our test on one face of a metal, it went from 0.8 to 1.9 N/m with the mesh and the thickness.", "The moments are sizes, for each element's outermost atoms, however deep those lie. Each is within a sphere whose radius is about 0.4 of its atom's shortest bond, so a change in that bond at the face changes the value by that alone.", "The cut breaks 31.3 Fe–Si (2.37 to 2.50 Å), 12.5 Fe–Fe (2.87 Å), 12.5 Mn–Fe (2.86 Å) and 6.3 Mn–Si (2.49 Å) bonds per nm², for the two new faces together.", "The slab is bare and stoichiometric. A learned potential (PET-OMat) chose its cut and starting positions, from which r²SCAN relaxed it. A reconstruction may have been missed, and no other thickness was tried.", "The remaining notes are on the crystal's structure and ground state.", "r²SCAN puts the magnetic metals Cr, Fe and Co too low in energy beside many of their compounds, so one that has been made can seem unstable, most of all where that element is among its competing phases.", "r²SCAN can give a metal moments that are too large, or that the real one lacks, and can choose the wrong order."], "caution": "The crystal's structure or ground state is in some doubt; see the notes after the results.", "structure": {"cell": {"a": 4.657, "b": 11.615, "c": 6.865}, "sites": [["Mn", "4d", 0, 0.1154, 0], ["Fe", "2a", 0, 0, 0.3624], ["Fe", "2b", 0.5, 0, 0.8618], ["Fe", "4e", 0.5, 0.1156, 0.2343], ["Fe", "8f", 0.2491, 0.17, 0.6163], ["Si", "2a", 0, 0, 0.7073], ["Si", "2b", 0.5, 0, 0.5133], ["Si", "4d", 0, 0.198, 0.3204], ["Si", "4e", 0.5, 0.1977, 0.9156]], "relaxed_in": "r²SCAN", "starting_structure": "a calculated one from the Materials Project", "slab": {"atoms": 32, "thickness_A": 11.6, "surface_cell": {"a": 4.66, "b": 6.87, "gamma": 90.0}}}, "values": {"surface_energy_J_per_m2": 2.07, "work_function_eV": 4.82, "tensile_surface_stress_averaged_over_directions_N_per_m": 2.6, "outer_atoms_move_out_from_slab_middle_A": {"Si": {"least": -0.01, "greatest": 0.18}}, "moment_within_spheres_of_topmost_atoms_μB": {"Fe": 2.34, "Mn": 3.25}, "their_moment_within_spheres_in_the_crystal_μB": {"Fe": 1.7, "Mn": 3.17}}, "ground_state": {"method": "r²SCAN", "program": "dft", "energy_above_hull_meV_per_atom": 12, "magnetic_order": "ferromagnetic", "kind_of_order_is_decided_in_this_method": false}, "notes_on_the_results": {"notes": ["The remaining notes are on the crystal's structure and ground state.", "The magnetic order is undecided, since the lowest states are too close to rank with confidence."]}, "run_times": {"this_property": ["The learned potential PET-OMat, first guess at the structure, which DFT may not use (16 atoms): 11 s on 4 vCPUs (AMD EPYC).", "The learned potential PET-OMat, screening and relaxations of candidate slabs, 3 runs (at most 96 atoms): from 57 s (1 face) to 3.9 min (14 faces) on 16 vCPUs (AMD EPYC), summing to 6.2 min.", "r²SCAN relaxation in a fixed cell, 4 runs (spin-polarised, cell with vacuum): from 19 min (32 atoms, 48 k-points, 8 steps) to 85 min (48 atoms, 36 k-points, 10 steps) on 16 vCPUs (AMD EPYC), summing to 3.1 h.", "r²SCAN single point, 7 runs (spin-polarised): from 3.4 min (16 atoms, 1,134 k-points) to 18 min (48 atoms, 81 k-points, cell with vacuum) on 16 vCPUs, summing to 63 min.", "Together these used 69 vCPU-hours.", "These runs were for 4 cuts of its faces together."]}}